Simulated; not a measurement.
{"property": "adsorption energy", "adsorbate": "TiCl4", "adsorbate_name": "titanium tetrachloride", "adsorbate_formula": "Cl4Ti", "surface": "Ru(0001), with a quarter layer of O in hcp hollows (2×2)", "series": ["Adsorption of compounds of Ti on Ru(0001), with a quarter layer of O in hcp hollows (2×2), changing the ligands", "Adsorption of the compounds MCl4 on Ru(0001), with a quarter layer of O in hcp hollows (2×2), changing the central atom M", "Adsorption of TiCl4 on metals with adsorbed O, changing the metal, with its usual cover of O", "Adsorption of TiCl4 on the metals, nitrides and oxides that meet in selective deposition, changing the surface", "Adsorption of TiCl4 on Ru(0001), changing how the surface is ended"], "definition": "The energy of the slab with one adsorbate, less those of the relaxed clean slab and the free adsorbate, so that a negative one means binding. It has no zero-point, thermal or spin–orbit term.", "method": "Plane-wave PAW DFT, with a dipole correction and Gaussian smearing of 0.2 eV, extrapolated to none. r²SCAN+rVV10 relaxed the slabs at a cutoff of 570 eV with a shifted 2×2 mesh, and their energies are single points with a shifted 3×3 mesh. rev-vdW-DF2 and vdW-DF2 each relaxed the lowest structure and its references again, with no search of its own (so a looser form may be lower in it) and with the slab scaled to its own lattice, at 510 eV (570 for vdW-DF2). The free adsorbate is in a box, at Γ with 0.01 eV of smearing. The DFT code's cutoffs are the middle of a smooth edge, and its single points have its search for lower electronic states. The slab's runs have no spin, and that with the adsorbate was tested for a magnetic state.", "slab": "The slab was cut from the bulk crystal, with 4 atomic layers. The lowest 2 are held at the bulk's places. Its cell has 64 Ru and 4 O, and one adsorbate on one side, which is 0.99 per nm².", "search": "The learned potential PET-MAD with D3 and another learned potential proposed poses from 208 starts and 48 further moves. DFT took a few steps in 13 trials, and went on to relax 5. The search was for the whole molecule, and didn't look for its reactions, whose products may lie much lower. Starts were put in contact, so a barrier may lie between the gas and a structure here.", "known_errors": "This sort of face wasn't checked against measurements. On others r²SCAN+rVV10 mostly bound small adsorbates too strongly, with mean errors of 23% for atoms, radicals and CO on bare metals, 31% for other molecules there and 41% on bare conducting compounds. Against the RPA on its own structures, on Cu, Ru, Mo and TiN, r²SCAN+rVV10 bound molecules more strongly by 0.42 eV on average (44%, in 38 cases), and atoms and radicals by 0.45 eV (12%, in 17). rev-vdW-DF2 did so by 21% and 13%. In 70 random cases, two searches that were at least as thorough as this one differed by over 0.05 eV in five (by up to 1.2 eV, or about 50%), and in a sixth only one of them found a minimum with the molecule whole. So a lower structure is missed in a few per cent or more. In 25 cases, 1.3 to 2 times the area moved the energy by 0.02 eV on average (1%), and 0.19 at most. On ten metallic faces two more held layers moved CO's and O's energies by 0.06 eV on average (2%), and by 0.13 at most.", "doubts": ["Some of these results are doubtful; see the notes after them."], "adsorption_energy_eV": {"r²SCAN+rVV10": -2.87, "rev-vdW-DF2": -2.47, "vdW-DF2": -1.59}, "agreement": "The 3 functionals agree on the sign. They span 1.28 eV, or 45% of r²SCAN+rVV10's value.", "lower_product_from_another_start": {"about": "So in r²SCAN+rVV10 the whole adsorbate is at best metastable. The barrier to this wasn't calculated and may be high, and other products may lie lower.", "binding": "It is split into Cl3Ti (bonded to the surface's O and Ru) and Cl (bonded to the surface's Ru). Within the adsorbate 1 Ti–Cl bond opened. Within the slab 2 Ru–O bonds opened and 2 Ru–O bonds formed.", "energy_from_the_same_zero_eV": {"r²SCAN+rVV10": -3.48, "rev-vdW-DF2": -3.04, "vdW-DF2": -1.98}}, "in_r²SCAN+rVV10": {"geometry": {"about": "A bond here is a distance within 0.4 Å of the sum of two covalent radii, or 0.3 Å with H.", "binding": "Its Ti is bonded to 1 O and 1 Ru of the surface; 2 of its Cl are each bonded to 1 Ru of the surface; 1 of its Cl is bonded to 3 Ru of the surface. Within the slab 2 Ru–O bonds opened.", "bonds_to_the_surface": {"adsorbate Ti (which had bonds to 4 Cl) to surface O (which had bonds to 3 Ru)": {"ang": [1.71], "bond_index_ICOBI": [1.47]}, "adsorbate Cl (which had bonds to 1 Ti) to surface Ru (which had 1 O among its neighbours)": {"ang": [2.41, 2.45, 2.7], "bond_index_ICOBI": [0.34, 0.27, 0.13]}, "adsorbate Ti (which had bonds to 4 Cl) to surface Ru (which had 1 O among its neighbours)": {"ang": [3.0], "bond_index_ICOBI": [0.2]}, "adsorbate Cl (which had bonds to 1 Ti) to surface Ru": {"ang": [2.42, 2.58], "bond_index_ICOBI": [0.34, 0.21]}}, "height_of_its_lowest_Cl_over_the_outermost_O_ang": 0.7, "its_most_changed_bonds_free_and_adsorbed_ang": {"Ti–Cl": [[2.172, 2.708], [2.172, 2.448], [2.172, 2.426], [2.172, 2.216]]}, "largest_move_in_the_slab_but_for_H_ang": {"O": 2.07}, "shortest_distance_to_its_periodic_images_ang": 6.65}, "parts_of_the_energy_eV": {"straining_the_slab": 2.74, "straining_the_adsorbate": 3.54, "joining_the_two_in_those_shapes": -9.15}, "rVV10's_term_within_the_whole_eV": -0.78, "bader_charges_e": {"net_on_the_adsorbate's_atoms": -0.19, "at_its_closest_bonds_before_and_after": {"surface O (which had bonds to 3 Ru)": [-0.93, -0.94], "adsorbate Ti (which had bonds to 4 Cl)": [2.03, 1.99], "surface Ru": [-0.01, 0.14], "adsorbate Cl (which had bonds to 1 Ti)": [-0.51, -0.56]}}, "dipole_of_the_free_adsorbate_debye": 0.0, "work_function_clean_and_covered_eV": [5.29, 5.82], "d_band_centre_of_the_clean_site_from_the_fermi_level_eV": {"Ru": -1.81}, "vibrations": {"about": "Harmonic and unscaled. The slab is fixed but for atoms bonded to the adsorbate (unless 6.5 or more times as heavy as their partner), so some modes are partly the slab's. The zero-point change is with all of it fixed. The adsorbed list has only modes with over 12% of their kinetic energy on the adsorbate, so it may lack the Ti–O stretching against the surface, in which mostly the slab's lighter atom moves. Modes against the surface are rough, and those under 100 cm⁻¹ aren't listed.", "free_per_cm": [505, 502, 502, 384, 133, 133, 133, 113, 113], "adsorbed_per_cm": [785, 442, 415, 300, 281, 268, 262, 242, 237, 236, 217, 170, 168, 164, 160, 157, 156, 133, 124, 101], "change_of_zero_point_energy_on_adsorption_eV": 0.02}, "other_relaxed_structures": [{"binding": "Its Ti is bonded to 1 O of the surface; 2 of its Cl are each bonded to 1 Ru of the surface; 1 of its Cl is bonded to 2 Ru of the surface.", "closest_bonds": ["adsorbate Ti (which had bonds to 4 Cl) to surface O (which had bonds to 3 Ru), 1.86 Å", "adsorbate Cl (which had bonds to 1 Ti) to surface Ru, 2.44 Å"], "energy_from_the_same_zero_eV": -2.83}, {"binding": "Its Ti is bonded to 1 O of the surface; 2 of its Cl are each bonded to 1 Ru of the surface; 1 of its Cl is bonded to 2 Ru of the surface. Within the slab 1 Ru–O bond opened and 1 Ru–O bond formed.", "closest_bonds": ["adsorbate Ti (which had bonds to 4 Cl) to surface O (which had bonds to 3 Ru), 1.83 Å", "adsorbate Cl (which had bonds to 1 Ti) to surface Ru, 2.43 Å"], "energy_from_the_same_zero_eV": -2.8}], "structure": {"about": "In Å, from the slab's nearest atom, with z along the outward normal.", "cell_ang": [[10.788, 0.0, 0.0], [-5.394, 9.343, 0.0], [0.0, 0.0, 28.0]], "adsorbate": ["Ti -0.93 1.32 0.56", "Cl 0.92 2.88 0.41", "Cl -2.76 3.25 0.08", "Cl -0.97 1.37 2.77", "Cl -3.01 0.03 0.40"], "nearest_atoms_of_the_slab": ["O 0.00 0.00 0.00", "Ru -2.90 0.35 -1.99", "Ru 1.15 2.72 -1.99", "Ru -1.53 2.78 -1.99", "Ru -4.18 2.72 -2.01", "Ru -2.78 5.04 -1.94", "Ru -0.11 0.33 -2.01", "O -4.25 5.88 -0.84", "O 1.20 5.85 -0.82", "Ru -4.23 -1.88 -1.98", "Ru -0.23 5.05 -1.98", "Ru -5.50 0.34 -1.97", "Ru -1.51 -1.93 -2.04", "Ru 2.62 5.02 -1.94", "O 3.89 1.17 -0.82", "Ru 3.88 2.81 -1.94", "Ru 2.48 0.34 -1.97"]}}, "as_the_other_functionals_relaxed_it": {"rev-vdW-DF2": {"lattice_longer_by_percent": 0.5, "bond_from_its_Ti_to_O_ang": 1.72}, "vdW-DF2": {"lattice_longer_by_percent": 3.6, "binding": "Its Ti is bonded to 1 O of the surface; 3 of its Cl are each bonded to 1 Ru of the surface. Within the slab 2 Ru–O bonds opened.", "bond_from_its_Ti_to_O_ang": 1.74}}, "orbital_levels_from_the_vacuum_eV": {"about": "An empty level within 1.2 eV of the vacuum is left out.", "r²SCAN+rVV10": {"free_adsorbate": {"highest_filled": -8.6, "lowest_empty": -4.53}}}, "notes_on_the_results": {"doubts": ["It counts as whole, but has 1 Ti–Cl bond stretched by over 18%, and so has gone part of the way to a reaction."]}, "runs_below": "They are those on the slab with its adsorbate, and any that ran out of memory. The references' had like inputs, and are left out with their warnings. The first steps were stopped after six on purpose, which the DFT code can call a failure.", "run_times": ["relaxations with a learned potential, and not DFT (73 atoms): 21 s on one shared H100.", "search for poses with the learned potential PET-MAD-S 1.6.0 and D3 (73 atoms): 756 s on 16 vCPUs (AMD EPYC).", "r²SCAN+rVV10 first steps from several poses in the DFT code, 4 runs (73 atoms): 321 to 754 s each on 8 vCPUs (AMD EPYC).", "r²SCAN+rVV10 relaxation, 2 runs (73 atoms): 156 to 236 s each on 8 vCPUs (AMD EPYC).", "r²SCAN+rVV10 forces at displaced structures, for vibrations, in the DFT code (73 atoms): 4,209 s on 8 vCPUs (AMD EPYC).", "r²SCAN+rVV10 single point (73 atoms): 1,134 s on 16 vCPUs (AMD EPYC).", "r²SCAN+rVV10 single point, 3 runs (73 atoms): 349 to 399 s each on 8 vCPUs (AMD EPYC).", "rev-vdW-DF2 relaxation, 2 runs (73 atoms): 94 to 161 s each on 8 vCPUs (AMD EPYC).", "rev-vdW-DF2 single point, 2 runs (73 atoms): 145 s each on 8 vCPUs (Intel Xeon).", "vdW-DF2 relaxation, 2 runs (73 atoms): 153 to 328 s each on 8 vCPUs (AMD EPYC, Intel Xeon).", "vdW-DF2 single point, 2 runs (73 atoms): 133 to 136 s each on 8 vCPUs (AMD EPYC)."]}